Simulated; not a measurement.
{"formula": "K5SbO4F2", "space_group": "Amm2", "property": "spin–orbit splittings at the band edges", "method": {"name": "r²SCAN with spin–orbit coupling", "program": "dft", "known_error": "In our tests on 11 semiconductors with no atom heavier than tellurium, r²SCAN's split-off energies were typically 5% under the measured ones (in Carrier and Wei, arXiv:cond-mat/0403409), while its gaps are usually too narrow, and its spin splittings have had only one test against measurement (Sakano et al., arXiv:1205.3005)."}, "notes": ["The bands, and so the gap, were made self-consistent with spin–orbit coupling, with no atom moved.", "The remaining notes are on the crystal's structure and ground state.", "The gap in r²SCAN is typically 20 to 30% too narrow, by our tests."], "structure": {"cell": {"a": 7.67, "b": 10.046, "c": 6.266}, "sites": [["K", "2a", 0, 0, 0], ["K", "8f", 0.2565, 0.186, 0.4917], ["Sb", "2b", 0.5, 0, 0.0019], ["O", "4c", 0.3016, 0, 0.1798], ["O", "4e", 0.5, 0.1511, 0.8222], ["F", "4d", 0, 0.207, 0.7585]], "relaxed_in": "r²SCAN", "starting_structure": "a calculated one from the Alexandria database"}, "values": {"r²SCAN_gap_without_the_coupling_eV": 3.68, "r²SCAN_gap_with_the_coupling_eV": 3.69, "valence_top_at": "Γ", "conduction_bottom_at": "Γ", "valence_spin_splitting_meV": 0, "valence_spin_splitting_coefficient_α_eV_Å": "under 0.05", "conduction_spin_splitting_meV": 0, "conduction_spin_splitting_coefficient_α_eV_Å": "under 0.05"}, "ground_state": {"method": "r²SCAN", "program": "dft", "energy_above_hull_meV_per_atom": 30, "magnetic_order": "none"}, "notes_on_the_results": {"notes": ["Without the coupling, neither edge is a threefold level that lies clear of the other bands, so no split-off energy is given.", "Spins at the valence edge: the band's two branches lie within 1 meV of each other. Near Γ they have no splitting that is linear in k, or one with a coefficient under 0.05 eV Å. The fit gives about 0.005, which is too small to be resolved here.", "Spins at the conduction edge: the band's two branches lie within 1 meV of each other. Near Γ they have no splitting that is linear in k, or one with a coefficient under 0.05 eV Å."]}, "run_times": {"this_property": ["r²SCAN+SOC single point with band energies (12 atoms, 48 k-points, with a search for the band edges over many further k-points): 38 s on 16 vCPUs (Intel Xeon)."]}}